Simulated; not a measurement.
{"formula": "La3Y", "space_group": "Cmmm", "property": "plasma frequency and Fermi velocity", "method": {"name": "r²SCAN", "program": "The DFT code and BoltzTraP2 26.3.1", "known_error": "In our tests on 28 metals, its plasma frequencies missed the measured ones by 13% in the median and were mostly too high, most of all in the magnets Fe and FeSn, at 1.7 and 2.6 times the measured."}, "notes": ["BoltzTraP2 interpolated the bands from 1547 irreducible k-points. The sums over the Fermi surface are at 300 K, without spin–orbit coupling. The plasma frequency is Drude's, unscreened. All electrons are taken to have one mean free path λ, which isn't calculated. Correlations that make electrons heavier are left out."], "caution": "The crystal's structure or ground state is in some doubt; see the notes after the results.", "values": {"plasma_frequency_eV": 3.61, "rms_fermi_velocity_1e5_m_per_s": 3.44, "resistivity_times_mean_free_path_1e-16_ohm_m2": 14.0, "lowest_plasma_frequency_eV": 3.38, "highest_plasma_frequency_eV": 3.87, "resistivity_times_mean_free_path_along_best_axis_1e-16_ohm_m2": 12.7, "resistivity_times_mean_free_path_along_worst_axis_1e-16_ohm_m2": 15.0}, "structure": {"cell": {"a": 7.382, "b": 10.461, "c": 3.737}, "sites": [["La", "2a", 0, 0, 0], ["La", "4f", 0.25, 0.25, 0.5], ["Y", "2b", 0.5, 0, 0]], "relaxed_in": "r²SCAN", "starting_structure": "a calculated one from the Alexandria database"}, "ground_state": {"method": "r²SCAN", "program": "dft", "energy_above_hull_meV_per_atom": 23, "magnetic_order": "none"}, "notes_on_the_results": {"notes": ["The plasma frequency is 3.87 eV along c, 3.56 along b and 3.38 along a, with a root mean square of 3.61. On their own k-mesh, these sums have 1.52 states per eV and atom at the Fermi level.", "The resistivity times λ is 12.7 × 10⁻¹⁶ Ω m² along c, 14.5 along b and 15.0 along a, with a harmonic mean of 14.0.", "The remaining notes are on the crystal's structure and ground state.", "Another structure of this formula, one built by analogy with a form of Nd₃Y, in space group P-6m2, lies 17 meV per atom below the crystal."]}, "run_times": {"this_property": ["r²SCAN single point with band energies, 5 runs (4 atoms, 324 k-points): from 16 s (bands at 100 k-points) to 27 s (bands at 320 k-points) on 4 vCPUs (AMD EPYC), summing to 1.9 min.", "r²SCAN single point with band energies, 2 runs (4 atoms, 324 k-points): 9 s (bands at 593 k-points) and 19 s (bands at 1,547 k-points) on 16 vCPUs (AMD EPYC).", "BoltzTraP2, band interpolation and Boltzmann transport, 4 runs (4 atoms, 7 bands): from 4 s (100 irreducible k-points) to 14 s (1,547 irreducible k-points) on 4 vCPUs (AMD EPYC), summing to 28 s.", "Together these used 17 vCPU-minutes."]}}